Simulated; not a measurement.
{"formula": "Sr2Pd4AuBi3", "space_group": "P-4m2", "property": "orbital make-up of the electronic states", "method": {"name": "r²SCAN+rVV10, with Löwdin's projections of the states", "program": "our DFT code", "known_error": "In our tests on 61 crystals, our DFT code and VASP agreed within 0.05 eV on a centre and 1 point on a share nine times in ten, but another choice of orbitals often changes a share by 10 to 60% of itself, and typically moves a centre by 0.1 eV, or by 0.3 for an early metal's d and 0.7 for a metal's p."}, "notes": ["Our DFT code projects the states on free atoms' orbitals, made orthogonal by Löwdin's method, and our own script averages over energy, so counts and shares are approximate.", "A shell's centre is the mean energy of the middle 80% of its filled states, over all its element's atoms, and its marks are the means around their 10% and 90% points. Its count includes its share of the bonds, so a formally empty shell has one too.", "Energies are from the Fermi level, and states are counted down to −12 eV, or −17 for Bi 6s and Bi 6p. A shell may have gaps between its marks, so its centre is a mean and needn't be a level. Weight in a distant band can pull a mark far out, and the centre too.", "Densities of states are of both spins, and are converged to about 5%, except beside narrow peaks and in dips. Those at the Fermi level are averaged over about 0.1 eV, so beside a steep edge they take in its tail.", "The rest of the states lies in shells that aren't named, such as most elements' outer s, or in no orbital, as between the atoms. Most metals' empty p shells aren't projected on, so their neighbours' counts and shares take in part of that weight.", "The empty d shell of Sr is projected on for the shares, and not for the counts.", "The d shell of Sr is wide enough to take in part of the neighbours' states, so its weight at the Fermi level can be too high.", "These states are calculated without spin–orbit coupling, which would split Au 5d and Bi 6p."], "structure": {"cell": {"a": 4.762, "c": 10.598}, "sites": [["Sr", "2g", 0, 0.5, 0.2531], ["Pd", "1a", 0, 0, 0], ["Pd", "1b", 0.5, 0.5, 0], ["Pd", "2g", 0, 0.5, 0.6212], ["Au", "1c", 0.5, 0.5, 0.5], ["Bi", "1d", 0, 0, 0.5], ["Bi", "2g", 0, 0.5, 0.8724]], "relaxed_in": "r²SCAN+rVV10", "starting_structure": "a calculated one from the Alexandria database"}, "values": {"filled_shells": {"Pd 4d": {"electrons_per_atom": 9.4, "centre_eV": -2.98, "lower_mark_eV": -4.5, "upper_mark_eV": -1.5}, "Au 5d": {"electrons_per_atom": 9.8, "centre_eV": -4.14, "lower_mark_eV": -5.1, "upper_mark_eV": -2.0}, "Bi 6s": {"electrons_per_atom": 1.7, "centre_eV": -11.4, "lower_mark_eV": -11.8, "upper_mark_eV": -6.3}, "Bi 6p": {"electrons_per_atom": 3.7, "centre_eV": -3.06, "lower_mark_eV": -5.1, "upper_mark_eV": -0.5}}, "states_at_the_fermi_level_per_eV_per_atom": 0.43, "mean_states_per_eV_per_atom_in_ranges_from_the_fermi_level": {"−1.5 to 0 eV": 0.58, "−0.3 to 0 eV": 0.47, "0 to 0.3 eV": 0.44, "0 to 1.5 eV": 0.36}, "shares_at_the_fermi_level_percent": {"Bi 6p": 39, "Pd 4d": 28, "Sr 4d": 17, "Bi 6s": 3, "Au 5d": 2, "the rest": 12}, "states_at_the_fermi_level_per_eV_per_atom_of_its_element": {"Sr 4d": 0.36, "Pd 4d": 0.3, "Au 5d": 0.084, "Bi 6s": 0.04, "Bi 6p": 0.56}}, "ground_state": {"method": "r²SCAN+rVV10", "program": "our DFT code", "energy_above_hull_meV_per_atom": 28, "magnetic_order": "none"}, "notes_on_the_results": {"notes": ["Within 1.5 eV of the Fermi level the density of states, per eV and atom and averaged over about 0.1 eV, is highest (0.74) at −1.00 eV. Within 1.5 eV of the Fermi level it is lowest (0.24) at +0.65 eV."]}, "run_times": {"this_property": ["Our DFT code, r²SCAN+rVV10 single point with density of states, 2 runs (10 atoms, 256 k-points, 1,372-point k-mesh for the density of states): 44 to 50 s each on 16 vCPUs (AMD EPYC).", "Of these, the runs added for the analysis of the shells (methods run: r²SCAN+rVV10) used 13 vCPU-minutes.", "Of these, the runs added for the analysis of the Fermi level (methods run: r²SCAN+rVV10) used 12 vCPU-minutes.", "A calculation may also rest on runs that weren't added for it."]}}